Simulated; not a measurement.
{"formula": "Na3Sn2ClF6", "space_group": "R-3c", "property": "Seebeck coefficient against doping and temperature", "of": {"carriers": "electrons"}, "method": {"name": "Boltzmann equation at a constant relaxation time, on HSE06's bands with spin–orbit coupling, as our own script fitted them to its levels and r²SCAN's", "program": "The DFT code and BoltzTraP2 26.3.1", "known_error": "In our only tests with gaps over 1 eV in r²SCAN, on three oxides and TiCoSb, whose gaps reach 2.2 eV, it fell short of all 14 measured coefficients, typically by a third. Our checks add no k-points between the lines that a note describes, so a value can occasionally be off by several times what they show, above all where many bands cross near an edge, as in a supercell."}, "notes": ["Each mass is that of one parabolic band with as many electrons and the same conductivity or Seebeck coefficient.", "While one sign of carrier conducts, the coefficient depends on how the relaxation time changes with energy, and not on its length. The second set of values has scattering in proportion to the density of states, which in doped crystals missed measurements by more, nearly always falling short, and sometimes had the wrong sign.", "The highest power factor is sought among the dopings of 10¹⁷ to 10²¹ per cm³ that give the coefficient the carriers' own sign, and leave the Fermi level within 0.5 eV of the gap.", "Doping only moves the Fermi level in the static crystal's bands, which is crude at 10²¹ per cm³. Phonon drag and polarons are left out, and whether the crystal can be so doped or so heated isn't calculated.", "The remaining notes are on the crystal's structure and ground state.", "The gap of a halide in r²SCAN is typically 25 to 35% too narrow, by our tests."], "caution": "Some of these results are doubtful; see the notes after them.", "structure": {"cell": {"a": 5.722, "c": 42.993}, "sites": [["Na", "6b", 0, 0, 0], ["Na", "12c", 0, 0, 0.1844], ["Sn", "12c", 0, 0, 0.1081], ["Cl", "6a", 0, 0, 0.25], ["F", "36f", 0.0434, 0.418, 0.3069]], "relaxed_in": "r²SCAN", "starting_structure": "a calculated one from the Materials Cloud three-dimensional crystals database, as copied in the data set Massive Atomic Diversity"}, "values": {"net_doping_per_cm3": [1e+18, 1e+19, 1e+20, 1e+21], "seebeck_coefficient_microvolt_per_K": {"300 K": [-588, -390, -192, -42], "600 K": [-651, -453, -255, -82], "900 K": [-693, -494, -297, -114]}, "seebeck_coefficient_with_scattering_by_density_of_states_microvolt_per_K": {"300 K": [-584, -385, -186, -8], "600 K": [-633, -434, -235, -41], "900 K": [-662, -463, -264, -69]}, "seebeck_coefficient_by_axis_microvolt_per_K": {"a": {"300 K": [-588, -390, -192, -42], "600 K": [-651, -453, -255, -82], "900 K": [-692, -494, -297, -114]}, "c": {"300 K": [null, null, null, null], "600 K": [null, null, null, null], "900 K": [null, null, null, null]}}, "conductivity_over_relaxation_time_1e18_per_ohm_m_s": {"300 K": [0.044, 0.44, 4.3, 38], "600 K": [0.041, 0.41, 4.1, 36], "900 K": [0.038, 0.38, 3.8, 33]}, "conductivity_over_relaxation_time_by_axis_1e18_per_ohm_m_s": {"a": {"300 K": [0.065, 0.65, 6.5, 56], "600 K": [0.062, 0.62, 6.1, 53], "900 K": [0.057, 0.57, 5.6, 49]}, "c": {"300 K": [null, null, null, null], "600 K": [null, null, null, null], "900 K": [null, null, null, null]}}, "fermi_level_above_the_conduction_band_bottom_eV": {"300 K": [-0.12, -0.06, 0.0, 0.18], "600 K": [-0.29, -0.17, -0.04, 0.17], "900 K": [-0.47, -0.29, -0.1, 0.15]}, "conductivity_mass_in_electron_masses": {"300 K": [0.64, 0.65, 0.65, 0.75], "600 K": [0.68, 0.68, 0.69, 0.79], "900 K": [0.74, 0.74, 0.75, 0.86]}, "seebeck_mass_in_electron_masses": {"300 K": [2.1, 2.1, 1.9, 1.4], "600 K": [1.7, 1.7, 1.6, 1.4], "900 K": [1.6, 1.6, 1.5, 1.4]}, "highest_power_factor_over_relaxation_time_1e10_W_per_m_K2_s": {"300 K": 16, "600 K": 32, "900 K": 48}, "doping_at_that_power_factor_per_cm3": {"300 K": 1e+20, "600 K": 3e+20, "900 K": 5e+20}, "seebeck_coefficient_at_that_power_factor_microvolt_per_K": {"300 K": -169, "600 K": -166, "900 K": -167}, "gap_of_these_bands_eV": 4.21}, "ground_state": {"method": "r²SCAN", "program": "dft", "energy_above_hull_meV_per_atom": 0, "magnetic_order": "none"}, "notes_on_the_results": {"notes": ["The bands are r²SCAN's, corrected by a fit to HSE06's own levels at 34 k-points. Near the edges the fit misses a point that is left out of it by about 1 meV, on average.", "The bands have a gap of 4.21 eV, against a gap of 3.64 eV in r²SCAN with spin–orbit coupling.", "The sums count the calculated bands' states within 1.2 eV of the band edges, with BoltzTraP2's limit on the Fermi function's argument (fd._FD_XMAX) set to 60. For the second set, our script finds the mean squared velocity at each energy in bins of 0.005 meV, on up to eight randomly shifted k-meshes.", "BoltzTraP2 interpolated the bands from 919 k-points that symmetry leaves distinct, and misses further points near the edges by about 1 meV. The crystal's lattice planes lie up to 14.3 Å apart, so each k-point near a band edge was put on a line of 16 across the zone, at right angles to those planes. As a check, the sums were repeated with lines of half as many, and with a Fourier series that is smoother from one line to the next, each time with other random shifts. That changes the given tables of Seebeck coefficients and conductivities by 5% or less, with a coefficient's size taken as at least 86 μV/K and at most 500. Any that it changes by over 5%, or doesn't give, is null, as is an axis's coefficient wherever its conductivity is. So is any mass or power factor that rests on one, or itself changes by over 10%, or whose best doping isn't settled. The values along an axis are null wherever it conducts under 2% as well as the best, since the fit's errors of a few meV can exceed the bands' own dispersion along it.", "The values without an axis are for grains of all orientations side by side. It can conduct under 5% as well along c as it does at best, so the coefficient there is of little use."]}, "run_times": {"this_property": ["r²SCAN+SOC single point with band energies, 7 runs (24 atoms, 32 k-points): from 12 s (bands at 10 k-points) to 84 s (bands at 49 k-points) on 16 vCPUs (AMD EPYC), summing to 3.8 min.", "Gaussian-process model of a hybrid's correction to the bands, 3 runs: 1 to 2 s each on 4 vCPUs (AMD EPYC), summing to 4 s.", "HSE06+SOC single point with band energies, 5 runs (24 atoms, 16 k-points, bands at 6 k-points, light settings): 80 s to 3.2 min each on 32 vCPUs, summing to 10 min.", "r²SCAN+SOC single point with band energies, 10 runs (24 atoms, 32 k-points): from 56 s (bands at 74 k-points) to 3.3 min (bands at 75 k-points) on 16 vCPUs (Intel Xeon), summing to 18 min.", "BoltzTraP2, band interpolation and Boltzmann transport, 3 runs (24 atoms, 8 bands): from 16 s (467 irreducible k-points) to 24 s (919 irreducible k-points) on 4 vCPUs (AMD EPYC), summing to 63 s.", "Together these used 11 vCPU-hours."]}}